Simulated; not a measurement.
{"formula": "La2IrPt3Al4", "space_group": "P-4m2", "property": "plasma frequency and Fermi velocity", "method": {"name": "r²SCAN", "program": "The DFT code and BoltzTraP2 26.3.1", "known_error": "In our tests on 28 metals, its plasma frequencies missed the measured ones by 13% in the median and were mostly too high, most of all in the magnets Fe and FeSn, at 1.7 and 2.6 times the measured."}, "notes": ["BoltzTraP2 interpolated the bands from 680 irreducible k-points. The sums over the Fermi surface are at 300 K, without spin–orbit coupling. The plasma frequency is Drude's, unscreened. All electrons are taken to have one mean free path λ, which isn't calculated. Correlations that make electrons heavier are left out."], "values": {"plasma_frequency_eV": 3.94, "rms_fermi_velocity_1e5_m_per_s": 4.04, "resistivity_times_mean_free_path_1e-16_ohm_m2": 14.3, "lowest_plasma_frequency_eV": 2.88, "highest_plasma_frequency_eV": 4.38, "resistivity_times_mean_free_path_along_best_axis_1e-16_ohm_m2": 11.6, "resistivity_times_mean_free_path_along_worst_axis_1e-16_ohm_m2": 27.5}, "structure": {"cell": {"a": 4.295, "c": 10.428}, "sites": [["La", "2g", 0, 0.5, 0.2474], ["Ir", "1a", 0, 0, 0], ["Pt", "1b", 0.5, 0.5, 0], ["Pt", "2g", 0, 0.5, 0.6332], ["Al", "1c", 0.5, 0.5, 0.5], ["Al", "1d", 0, 0, 0.5], ["Al", "2g", 0, 0.5, 0.8767]], "relaxed_in": "r²SCAN", "starting_structure": "a calculated one from the Alexandria database"}, "ground_state": {"method": "r²SCAN", "program": "dft", "energy_above_hull_meV_per_atom": 9, "magnetic_order": "none"}, "notes_on_the_results": {"notes": ["The plasma frequency is 4.38 eV in the ab plane and 2.88 along c, with a root mean square of 3.94. On their own k-mesh, these sums have 0.70 states per eV and atom at the Fermi level.", "The resistivity times λ is 11.6 × 10⁻¹⁶ Ω m² in the ab plane and 27.5 along c, with a harmonic mean of 14.3."]}, "run_times": {"this_property": ["r²SCAN single point with band energies (10 atoms, 256 k-points, bands at 50 k-points): 25 s on 4 vCPUs (AMD EPYC).", "r²SCAN single point with band energies, 6 runs (10 atoms, 256 k-points): from 13 s (bands at 115 k-points) to 29 s (bands at 320 k-points) on 16 vCPUs (AMD EPYC), summing to 2.3 min.", "BoltzTraP2, band interpolation and Boltzmann transport, 4 runs (10 atoms, 10 bands): from 4 s (50 irreducible k-points) to 6 s (680 irreducible k-points) on 4 vCPUs (AMD EPYC), summing to 19 s.", "Together these used 39 vCPU-minutes."]}}